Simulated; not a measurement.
{"formula": "CsTlO", "space_group": "C2/m", "property": "relaxed structure and formation energy", "method": {"name": "r²SCAN+rVV10", "program": "our DFT code"}, "notes": ["A learned potential took the relaxation's first steps, and DFT finished it. No distortion of lower symmetry was looked for, except any that an order of spins or orbitals brings, so the crystal may be unstable against one.", "The values with spin–orbit coupling rest on a further run, with no atom moved. All the others leave it out. In our tests on six compounds, our DFT code and VASP differed by 0.01 eV per atom on average in the coupling's effect on the formation energy.", "The hull is built from a list of measured and predicted phases of these elements, in the same method. Most of those were relaxed by a learned potential and then loosely by DFT, which in a few left the potential's cell as it was.", "Without spin–orbit coupling, which lowers free atoms of Tl, Pb, Bi and Po, the cohesive energy is too high.", "The formation energy is relative to bcc Cs, hcp Tl and O₂ molecules.", "The relaxed crystal is itself among the listed phases, one from the Materials Project.", "The gap in r²SCAN+rVV10 is typically 20 to 30% too narrow, by our tests."], "structure": {"cell": {"a": 14.025, "b": 3.738, "c": 6.542, "beta": 106.33}, "sites": [["Cs", "4i", 0.1202, 0, 0.3426], ["Tl", "4i", 0.352, 0, 0.1415], ["O", "4i", 0.2477, 0, 0.7955]], "relaxed_in": "r²SCAN+rVV10", "before_relaxation": {"source": "a calculated one from the Materials Project", "space_group": "C2/m", "cell": {"a": 14.263, "b": 3.791, "c": 6.627, "beta": 106.28}, "sites": [["Cs", "4i", 0.1216, 0, 0.3436], ["Tl", "4i", 0.3502, 0, 0.1402], ["O", "4i", 0.2479, 0, 0.7963]]}}, "values": {"formation_energy_eV_per_atom": -1.133, "energy_above_hull_meV_per_atom": 0, "cohesive_energy_eV_per_atom": 3.13, "band_gap_eV": 1.77, "gap_is_direct": false, "least_direct_gap_eV": 2.1, "density_g_per_cm3": 7.13, "volume_Å3_per_atom": 27.43, "magnetic_order": "none", "formation_energy_with_spin_orbit_eV_per_atom": -1.11, "band_gap_with_spin_orbit_eV": 1.75, "least_direct_gap_with_spin_orbit_eV": 2.08, "dimensions_of_bonding": 3, "is_polar": false, "nearest_neighbours_Å": {"Tl–O": 2.32, "Cs–O": 2.95}, "neighbours": {"Cs": "3 O (2 at 2.95 and 1 at 3.00 Å) [CsO₃, with angles of 79 and 93°]", "Tl": "3 O (1 at 2.32 and 2 at 2.44 Å) [TlO₃ trigonal pyramid]", "O": "3 Tl (1 at 2.32 and 2 at 2.44 Å) and 3 Cs (2 at 2.95 and 1 at 3.00 Å) [OTl₃Cs₃ octahedron, uneven bonds, angles 79 to 100°]"}, "shortest_distances_of_other_pairs_Å": {"Tl–Tl": 3.48, "Cs–Cs": 3.74, "Cs–Tl": 3.78}, "lowest_mixture_of_other_formulas": [{"formula": "Cs3TlO2", "space_group": "Pmmn", "share_of_atoms": 0.588, "formation_energy_eV_per_atom": -1.192, "structure_is_from": "Alexandria"}, {"formula": "Cs2Tl12O7", "space_group": "P-3", "share_of_atoms": 0.412, "formation_energy_eV_per_atom": -0.809, "structure_is_by_analogy": true}], "energy_above_that_mixture_meV_per_atom": -98}, "notes_on_the_results": {"notes": ["Through its 3 O, Tl shares edges with 2 Tl, and corners with 2 Tl (Tl–O–Tl 100°). That count leaves out Cs.", "The strongest bonds, judged by their lengths, form a three-dimensional network only if contacts that aren't among the listed neighbours are counted too, of which the shortest is Cs–Tl at 4.07 Å.", "Learned potentials relaxed some other structures of this formula and put them higher, and DFT didn't calculate them. The nearest is in space group P6_3mc, and is estimated to lie about 140 meV per atom higher.", "No moments survive from a start with parallel spins.", "The band gap is indirect, from a point near k = (0.09, 0.34, −0.32) to a point near k = (0.67, 0, −0.56). The least direct gap lies at a point near k = (0.73, 0, −0.57). Here k is in the reciprocal axes of the conventional cell."], "on_the_method": {"known_error": "On compounds with a large volume per atom in our tests, it missed measured formation enthalpies by 0.06 eV per atom and volumes by 1.7% on average. Its competing phases and elements may have used any of our builds. Put on one zero, their energies agreed within 0.13 meV per atom in nine of ten, but about one magnetic run in fifty ended in another state."}}, "run_times": {"relaxation_and_ground_state": ["Our DFT code, r²SCAN+rVV10 single point, 3 runs (6 atoms): from 5 s (36 k-points) to 10 s (240 k-points) on 4 vCPUs, summing to 24 s.", "Our DFT code, r²SCAN+rVV10 relaxation (6 atoms, 72 k-points, 7 steps): 10 s on 4 vCPUs (AMD EPYC).", "Our DFT code, r²SCAN+rVV10 single point with band energies, 4 runs (6 atoms, 72 k-points): from 6 s (bands at 35 k-points) to 16 s (bands at 65 k-points) on 4 vCPUs, summing to 42 s.", "Our DFT code, r²SCAN+rVV10+SOC single point with band energies (6 atoms, 36 k-points, bands at 15 k-points): 5 s on 16 vCPUs (AMD EPYC).", "Together these used 6.4 vCPU-minutes."]}}